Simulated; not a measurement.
{"formula": "Rb3Li2ZnF9", "space_group": "P-3m1", "property": "band gap", "method": {"name": "HSE06, without phonons or spin–orbit coupling", "program": "dft", "known_error": "We have no test on such magnets, and in our tests on 44 magnetic insulators of 3d metals HSE06 missed the measured gap by 0.7 eV on average."}, "notes": ["The least direct gap is taken within one spin.", "The remaining notes are on the crystal's structure and ground state.", "Without a U, r²SCAN can turn an insulating oxide or halide with moments into a metal.", "r²SCAN can give a metal moments that are too large, or that the real one lacks, and can choose the wrong order."], "caution": "The crystal's structure or ground state is in some doubt; see the notes after the results.", "structure": {"cell": {"a": 5.844, "c": 7.181}, "sites": [["Rb", "1a", 0, 0, 0], ["Rb", "2d", "1/3", "2/3", 0.327], ["Li", "2d", "1/3", "2/3", 0.8854], ["Zn", "1b", 0, 0, 0.5], ["F", "3e", 0.5, 0, 0], ["F", "6i", 0.1539, 0.8461, 0.6529]], "relaxed_in": "r²SCAN", "starting_structure": "a calculated one from the Alexandria database"}, "values": {"band_gap_eV": 0.28, "gap_type": "indirect", "valence_top_at": "Γ", "conduction_bottom_at": "L", "least_direct_gap_eV": 0.35, "least_direct_gap_at": "L", "sizes_of_the_largest_moments_within_atomic_spheres_μB": {"Zn": 0.37, "F": 0.24}}, "ground_state": {"method": "r²SCAN", "program": "dft", "energy_above_hull_meV_per_atom": 36, "band_gap_eV": 0.0, "magnetic_order": "ferromagnetic"}, "notes_on_the_results": {"notes": ["Both edges belong to the minority spin.", "The remaining notes are on the crystal's structure and ground state.", "The Zn ions lie on a symmetry axis and, by a rough count from the net moment, may have their d level partly filled. Uniform strains that split it led to no clearly lower state, but no run started from a Jahn–Teller distortion that alternates from ion to ion. So r²SCAN could have missed a gap that needs such a distortion, or an order of the orbitals or charges.", "The ground state's Fermi level lies about 0.3 eV below a gap of about 7.4 eV, with 2 holes between them for every 15 atoms."]}, "run_times": {"this_property": ["HSE06 single point with band energies, 2 runs (15 atoms, 100 k-points, spin-polarised): 89 s (bands at 7 k-points) and 1.8 min (bands at 4 k-points) on 16 vCPUs (Intel Xeon)."]}}